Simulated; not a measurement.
{"formula": "Zr3GaO", "space_group": "Cmcm", "property": "Bader charges", "method": {"name": "r²SCAN, with Bader's analysis of the density", "program": "our DFT code", "known_error": "In our tests on over 100 crystals, our DFT code's and VASP's mean charges of an element differed by 0.01 e in the median, and by about 0.3 e at most, in perchlorates, where our DFT code's match a calculation with all the electrons."}, "notes": ["A Bader charge is not an oxidation state: in a salt it's usually smaller, and in an alloy it also counts how the atoms share the space.", "Our own script averages the atoms' charges, and gives any maximum of the density on a bond between two like atoms of a non-metal or metalloid to those atoms.", "Electrons between the atoms, as in an electride, count as an atom's unless the density has a maximum there."], "structure": {"cell": {"a": 3.482, "b": 11.176, "c": 8.711}, "sites": [["Zr", "4c", 0, 0.0546, 0.25], ["Zr", "8f", 0, 0.368, 0.0502], ["Ga", "4c", 0, 0.7471, 0.25], ["O", "4a", 0, 0, 0]], "relaxed_in": "r²SCAN", "starting_structure": "a calculated one from the Alexandria database"}, "values": {"mean_charges_e": {"Zr": 1.1, "Ga": -1.8, "O": -1.5}, "mean_basin_volumes_Å3": {"Zr": 16.8, "Ga": 23.7, "O": 10.8}}, "ground_state": {"method": "r²SCAN", "program": "our DFT code", "energy_above_hull_meV_per_atom": 0, "magnetic_order": "none"}, "run_times": {"this_property": ["Our DFT code, r²SCAN single point with Bader charges (10 atoms, 576 k-points): 34 s on 4 vCPUs (AMD EPYC)."]}}